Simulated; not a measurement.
{"formula": "NaPbFeO4", "space_group": "Pmc2_1", "property": "refractive index and optical absorption", "method": {"name": "r²SCAN+U by independent particles, moved to HSE06's gap, without excitons, local fields, phonons or spin–orbit coupling", "program": "dft", "known_error": "We have no test on magnets, and in our tests on 54 other crystals with direct gaps over 1.2 eV, it missed the refractive index measured below the gap by 3% on average."}, "notes": ["In a magnet one shift for all transitions is crude, and those within an ion's own shell, which colour many such crystals, are missing. If p, d or f levels of Pb form a band edge, spin–orbit coupling mixes them, which can brighten a weak or forbidden transition, though not one that parity forbids, and can shrink the spread between polarisations.", "The onsets share the error of HSE06's gap. In our tests on 44 magnetic insulators of 3d metals, HSE06 missed the measured gap, mostly an edge of absorption, by 0.7 eV on average, and was usually too wide.", "The remaining notes are on the crystal's structure and ground state.", "In our tests on oxides, the gap in r²SCAN with a U missed measured ones by 0.5 eV on average, and was about as often too wide as too narrow.", "r²SCAN+U can choose the wrong magnetic order, or give one to a crystal that really has none."], "caution": "Some of these results are doubtful; see the notes after them.", "structure": {"cell": {"a": 3.179, "b": 11.171, "c": 9.483}, "sites": [["Na", "2a", 0, 0.0957, 0], ["Na", "2b", 0.5, 0.3946, 0.4869], ["Pb", "2a", 0, 0.1417, 0.6772], ["Pb", "2a", 0, 0.3499, 0.161], ["Fe", "2b", 0.5, 0.1387, 0.3258], ["Fe", "2b", 0.5, 0.3678, 0.81], ["O", "2a", 0, 0.0338, 0.2742], ["O", "2a", 0, 0.2559, 0.365], ["O", "2a", 0, 0.3347, 0.6704], ["O", "2a", 0, 0.4065, 0.9431], ["O", "2b", 0.5, 0.0872, 0.5313], ["O", "2b", 0.5, 0.1879, 0.8289], ["O", "2b", 0.5, 0.2176, 0.1296], ["O", "2b", 0.5, 0.4665, 0.2316]], "relaxed_in": "r²SCAN+U (U = 2.5 eV on Fe)", "starting_structure": "a guess, made by putting other elements into another crystal's structure, and relaxing or resizing it with learned potentials"}, "values": {"refractive_index_at_long_wavelengths": 2.23, "electronic_permittivity": 4.96, "refractive_index_at_589_nm": 2.38, "refractive_index_at_589_nm_by_polarisation": {"along a": 2.37, "along b": 2.41, "along c": 2.35}, "birefringence_at_long_wavelengths": 0.055, "birefringence_at_589_nm": 0.063, "abbe_number": null, "onset_of_direct_absorption_at_1_per_μm_eV": 2.79, "onset_above_band_gap_eV": 0.75, "onset_of_direct_absorption_at_10_per_μm_eV": 3.2, "direct_absorption_at_589_nm_per_μm": 0.013, "efficiency_of_an_ideal_solar_cell_0.5_μm_thick_by_direct_absorption_percent": 6.7}, "ground_state": {"method": "r²SCAN+U", "program": "dft", "energy_above_hull_meV_per_atom": 27, "magnetic_order": "antiferromagnetic"}, "notes_on_the_results": {"notes": ["Every transition is moved up by 0.86 eV, which makes the least direct gap 2.04 eV, as in HSE06. That is also its band gap.", "The transition across r²SCAN+U's least direct gap is forbidden or nearly so: its Kane energy 2|p|²/m is under 0.01 eV. The first transition at that point whose mean Kane energy is 1 eV or more lies 0.90 eV higher.", "Direct absorption that is under 1 per μm, but can still matter in a thick piece, begins at the least direct gap of 2.04 eV.", "Some polarisation reaches 1 per μm at 2.73 eV, and at 2.89 eV all of them do, a spread of 0.16 eV. By axis, it is first reached at 2.89 eV along a, 2.80 eV along b and 2.73 eV along c.", "Up to 9 eV, the mean ε₂, smoothed by 0.1 eV, has peaks of 5.2 at 4.8 eV and 5.3 at 5.9 eV.", "Light of 589 nm lies above the direct gap, so the index there is the real part of a complex one, which we haven't tested and which can change fast with the wavelength. The mean index rises by 0.1560 from 656 to 486 nm, for an Abbe number of 8.8, which doesn't count, since the crystal absorbs at or near those wavelengths.", "Sunlight (AM1.5G) offers 13.7 mA/cm² above the band gap of 2.04 eV, of which a film 500 nm thick on a mirror, with no reflection at its front, absorbs 4.3. With only the radiative loss of a perfect absorber with that gap, a film's efficiency would be 6.7%."]}, "run_times": {"this_property": ["HSE06 single point with band energies (56 atoms, 12 k-points, bands at 8 k-points, spin-polarised): 3.3 min on 32 vCPUs (Intel Xeon).", "r²SCAN+U single point with independent-particle optics (56 atoms, 60 k-points, 30-point k-mesh for the optics, 444 bands, k·p interpolation between the k-points, spin-polarised): 6.5 min on 16 vCPUs (Intel Xeon).", "r²SCAN+U single point with independent-particle optics (56 atoms, 60 k-points, 1 k-point for the optics, 109 empty bands, spin-polarised): 5.2 min on 16 vCPUs (Intel Xeon).", "Together these used 4.9 vCPU-hours."]}}